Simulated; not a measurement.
{"formula": "La2NiRhO6", "space_group": "C2/m", "property": "magnetic ground state among collinear orders", "method": {"name": "r²SCAN+U (U = 2.4 eV on Ni)", "program": "dft", "known_error": "On oxides and halides with a U in our tests, it told rightly whether a magnet has a net moment or is an antiferromagnet in 158 of 184, missed measured ordered moments by 0.3 μB on average, and gave an order to 10 of 11 that really have none. Its competing phases and elements may have used any of our builds. Put on one zero, their energies agreed within 0.13 meV per atom in nine of ten, but about one magnetic run in fifty ended in another state."}, "notes": ["The moments are spins alone, and a site's is that within a sphere whose radius is about 0.4 of its atom's shortest bond. That holds only a third to three quarters of a 4d or 5d ion's spin.", "A label such as O2 counts that element's sites, in the structure's order."], "caution": "Some of these results are doubtful; see the notes after them.", "values": {"magnetic_order": "ferromagnetic", "kind_of_order_is_decided_in_this_method": true, "net_moment_μB_per_formula_unit": 3.0, "magnetisation_T": 0.29, "site_moments_μB": {"Ni": 1.67, "Rh": 0.6, "O2": 0.11}, "spin_polarisation_at_fermi_level_percent": -95, "whole_band_gap_of_the_insulating_spin_eV": 2.07, "list_of_orders": [{"order": "parallel spins", "energy_meV_per_magnetic_atom": 0}, {"order": "spins opposed in none of the Ni–Rh pairs at 3.92 Å, all at 3.99 Å and none of the Ni–Ni pairs at 5.46 Å", "energy_meV_per_magnetic_atom": 5.9}, {"order": "spins opposed in half of the Ni–Rh pairs at 3.92 Å, half at 3.99 Å and all of the Ni–Ni pairs at 5.46 Å", "energy_meV_per_magnetic_atom": 6.7}]}, "structure": {"cell": {"a": 9.726, "b": 5.463, "c": 5.611, "beta": 124.9}, "sites": [["La", "4i", 0.2508, 0, 0.7438], ["Ni", "2a", 0, 0, 0], ["Rh", "2d", 0, 0.5, 0.5], ["O", "4i", 0.2513, 0, 0.1627], ["O", "8j", 0.0512, 0.2509, 0.307]], "relaxed_in": "r²SCAN+U (U = 2.4 eV on Ni)", "starting_structure": "a calculated one from the Alexandria database"}, "ground_state": {"method": "r²SCAN+U", "program": "dft", "energy_above_hull_meV_per_atom": 10}, "notes_on_the_results": {"notes": ["By their coarse meshes of k-points, the list's energies can be several meV off.", "The polarisation is averaged over about 0.1 eV, and is negative since it favours the minority spin.", "The crystal lies 10 meV per atom above another structure of this formula, one from the Materials Project in space group P2_1/c.", "The pairs that O bridges at over 140° are Ni–O–Rh at 3.92 Å (156°) and 3.99 Å (152°).", "This is the lowest state found from 11 collinear starts. The list's distances and energies, per Ni or Rh atom, are from rougher runs with fewer k-points, on the structure relaxed from parallel spins. With the two compared states relaxed and with the full k-points, the best other state (spins opposed in half of the Ni–Rh pairs at 3.92 Å, half at 3.99 Å and all of Ni–Ni at 5.46 Å) lies 5.7 meV per Ni or Rh atom higher. The list leaves out further states, from +8.0 up.", "The electrons with a U may settle in several states, and this is the lowest that a search found in this cell.", "It is a half-metal, with its gap in the majority spin. The polarisation's average reaches an edge of that gap, so the polarisation isn't a half-metal's 100% in the other spin, and the crystal may only be near one.", "The crystal comes out as a metal with its U, which suits insulators: a U favours moments, and an order of charges or orbitals that would open a gap can be missed.", "The ground state leaves out spin–orbit coupling, which is strong on Rh, and can change or remove the moments, and with them the order and any gap."]}}